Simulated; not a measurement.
{"formula": "Rh5Pt", "space_group": "P4/mmm", "property": "optical response and colour of a metal", "method": {"name": "r²SCAN", "program": "dft", "known_error": "In our tests on 21 metals, its reflectance near 633 nm missed the measured one by 4 percentage points in the median, but by 19 to 28 in copper, TiN and AuAl₂, and in an earlier test by 38 in VN."}, "notes": ["The spectrum is that of independent particles, without local fields or spin–orbit coupling. The free electrons' damping isn't calculated, but taken as 0.1 eV. The transitions between bands are smeared by 0.1 eV, and their lifetimes, which would smooth peaks and dips, are left out.", "A reflectance is a flat surface's at normal incidence, and the colour is that of its mirror reflection in daylight. They and ε are means over polarisations. The film is free-standing and has that mean ε, and the sunlight is AM1.5G. The sphere is far smaller than the wavelength, and a value for a range is a mean over photon energy. The dip is the lowest clear local minimum from 390 to 750 nm, and its place is only rough.", "The lowest plasmon is taken as the first energy at which ε₁ rises through zero with an ε₂ under 2, or under 5 if that zero is sharp. The strongest peak of energy loss can lie far higher. Over 8 eV ε₁ often grazes zero, so the plasmon can be many eV wide, and another zero could have counted. Its energy hasn't been tested against measurement."], "structure": {"cell": {"a": 2.701, "c": 11.496}, "sites": [["Rh", "1a", 0, 0, 0], ["Rh", "2g", 0, 0, 0.3272], ["Rh", "2h", 0.5, 0.5, 0.165], ["Pt", "1d", 0.5, 0.5, 0.5]], "relaxed_in": "r²SCAN", "starting_structure": "a calculated one from the Alexandria database"}, "values": {"unscreened_plasma_energy_of_free_electrons_eV": 8.75, "least_unscreened_plasma_energy_over_polarisations_eV": 8.29, "polarisation_of_plasmon_and_onset": "none, as they are those of the mean ε", "lowest_plasmon_eV": 8.79, "interband_onset_eV": null, "reflectance_percent": {"450 nm": 77, "550 nm": 81, "633 nm": 82, "650 nm": 82}, "permittivity_at_633_nm": {"ε1": -37, "ε2": 31}, "dip_in_reflectance": {"wavelength_nm": 400, "reflectance_percent": 74}, "interband_ε2": {"0.5 eV": 125, "0.75 eV": 73, "1 eV": 60, "1.25 eV": 51, "1.5 eV": 43, "2 eV": 29, "3 eV": 15, "5 eV": 3.9}, "plasmonic_quality_−ε1/ε2_at_633_nm": 1.2, "colour_CIELAB": {"L*": 92, "a*": 0, "b*": 3, "C*": 3}, "sunlight_absorbed_by_an_opaque_piece_percent": 16, "daylight_through_a_10_nm_film_percent": 11, "width_of_hyperbolic_range_eV": 0.0, "absorption_of_a_small_sphere_in_water_um2_per_um3": {"400 to 700 nm": 6.6, "700 to 1350 nm": 1.4}, "mean_interband_ε2_from_800_to_2500_nm": 64}, "ground_state": {"method": "r²SCAN", "program": "dft", "energy_above_hull_meV_per_atom": 7, "magnetic_order": "none"}, "notes_on_the_results": {"notes": ["The free electrons' plasma energy is 8.75 eV (9.0 across c and 8.3 along c). With the transitions between bands, the lowest plasmon lies at 8.79 eV, where the mean ε₁ rises through zero and ε₂, with the free electrons' part, is 1.7.", "The mean ε₂ of the transitions between bands is already over 1 at 0.3 eV, the lowest energy that is looked at, so no onset is given. A clear window, in which it stays under 1 just above the plasmon, is looked for only where the plasmon lies under 5 eV.", "The absorption of a small sphere of it in water has no strong, clear peak between 0.5 and 5 eV, but rises to 93 μm² per μm³ by 5 eV. The sphere's plasmon needs ε₁ near −3.5 and a small ε₂.", "The remaining notes are on the crystal's structure and ground state.", "The crystal lies 7 meV per atom above another structure of this formula, one from Alexandria in space group Cmmm."]}, "run_times": {"this_property": ["r²SCAN single point with independent-particle optics (6 atoms, 726 k-points, 363-point k-mesh for the optics, 112 bands, k·p interpolation between the k-points): 87 s on 4 vCPUs (Intel Xeon)."]}}